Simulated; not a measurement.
{"formula": "Sr2AlGe", "space_group": "P2_1/m", "property": "electric field gradients and quadrupole couplings", "method": {"name": "r²SCAN", "program": "dft", "known_error": "In our tests on 74 crystals, 83 quadrupole couplings of various elements lay typically 10% from the measured ones, and within 25% four times in five, though small ones can be far off."}, "notes": ["The gradients are for atoms at rest. Vzz is the tensor's principal value of largest size. A coupling is the size of eQVzz/h, for the isotope's tabulated quadrupole moment Q (Stone, IAEA, INDC(NDS)-0833, 2021). A site's number counts its element's sites in the structure's order."], "caution": "Some of these results are doubtful; see the notes after them.", "structure": {"cell": {"a": 6.437, "b": 4.29, "c": 9.382, "beta": 107.22}, "sites": [["Sr", "2e", 0.2042, 0.25, 0.4252], ["Sr", "2e", 0.7168, 0.25, 0.9333], ["Al", "2e", 0.6552, 0.25, 0.2792], ["Ge", "2e", 0.1539, 0.25, 0.7833]], "relaxed_in": "r²SCAN", "starting_structure": "a calculated one from the Alexandria database"}, "values": {"sites": {"Sr1": {"Vzz_1e21_V_per_m2": 1.13, "asymmetry": 0.13, "isotope": "87Sr", "quadrupole_coupling_size_MHz": 8.32, "highest_NQR_line_MHz": 1.38}, "Sr2": {"Vzz_1e21_V_per_m2": -1.54, "asymmetry": 0.88, "isotope": "87Sr", "quadrupole_coupling_size_MHz": 11.4, "highest_NQR_line_MHz": 1.77}, "Al": {"Vzz_1e21_V_per_m2": 0.81, "asymmetry": 0.43, "Vzz_axis": "along b", "isotope": "27Al", "quadrupole_coupling_size_MHz": 2.89, "highest_NQR_line_MHz": 0.837}, "Ge": {"Vzz_1e21_V_per_m2": 0.7, "asymmetry": 0.98, "isotope": "73Ge", "quadrupole_coupling_size_MHz": 3.3, "highest_NQR_line_MHz": 0.504}}}, "ground_state": {"method": "r²SCAN", "program": "dft", "energy_above_hull_meV_per_atom": 46, "magnetic_order": "none"}, "notes_on_the_results": {"notes": ["By Löwdin's projections, Al's p orbital along the axis of Vzz holds 0.63 electrons, and the two across it 0.85 each on average. These counts move charge from anions to cations, so they compare only between sites with like neighbours, and to about 0.03 electron. In our tests such counts followed large changes of a gradient, but not always those of about 10%.", "At Sr1, Sr2 and Ge, a coarser mesh of k-points may change the gradient by up to a quarter, or by 0.04 × 10²¹ V/m² where it is small.", "Where the asymmetry is near 1, Vzz's sign and axis say little."]}, "run_times": {"this_property": ["r²SCAN single point with electric field gradients, 2 runs (8 atoms): 13 s (700 k-points) and 26 s (1,638 k-points) on 16 vCPUs (AMD EPYC).", "r²SCAN single point (8 atoms, 360 k-points): 10 s on 16 vCPUs (AMD EPYC).", "Together these used 13 vCPU-minutes."]}}